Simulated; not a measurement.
{"title": "Cd dissolved in RhSi", "series": ["Cd in silicides, between the sites", "Cd in silicides, on a metal's site", "Cd in silicides, on a non-metal's site", "Guests in RhSi, between the sites", "Guests in RhSi, on the Rh site", "Guests in RhSi, on the Si site"], "method": "Plane-wave PAW DFT in our DFT code, in a neutral periodic cell of the ideal crystal, of fixed size, at 0 K, with no zero-point energy or spin–orbit coupling. The learned potential PET-OMat-S 1.0 proposed starting structures, and gives none of the values. r²SCAN relaxed them with quicker settings: a 2×2×2 k-mesh, a smearing of 0.2 eV, coarser grids, larger cores for a host's late metals, and plane waves that fade out around 390 eV. r²SCAN's energies are single points at those structures, on a 6×6×5 mesh (interpolated from a coarser one) with that cutoff at 450 eV and a search for lower electronic and magnetic states, and are extrapolated from a smearing of 0.1 eV to none. PBEsol, RPBE and optB86b-vdW gave single points on the coarse mesh, with spin only where r²SCAN has moments and with those structures stretched to each one's own lattice, and take r²SCAN's correction for the mesh.", "definitions": "A solution energy is that of putting one guest atom in the crystal, and is positive where that costs energy. The guest comes from hexagonal close-packed Cd. A removed host atom goes to a reservoir at either of two limits. Each is where the host meets that pure element (face-centred cubic Rh; diamond-cubic Si) or, if that comes first, where the other element's vacancies cost nothing. Each method has its own limits, which are named as in r²SCAN. These are outer bounds, which ignore antisites, the host's other compounds and any that the guest would form. A relaxation volume is by how much the defect would swell the crystal at a fixed shape (which the bulk modulus also assumes), from the cell's pressure. The strain energy is roughly what that swelling would take off the solution energy, and hasn't been taken off. A route's highest saddle includes the making of any vacancy, and so is its activation energy in equilibrium, along its easiest direction. Routes and sites that aren't listed aren't compared, and may be lower.", "known_errors": "These solution energies haven't been checked against measurements. Interstitials' barriers in compounds haven't been checked against measurements. In compounds, activation energies were on average 51% off the measured ones, and 9 of 10 were too high. That misses our mark for the values. In tests, a final mesh 1.6 times as dense moved 9 solution energies by 0.03 eV on average (0.9% of their size, and 0.06 eV at most). Cells of twice the size moved 15 solution energies by 0.05 eV on average (1.4% of their size, and 0.19 eV at most). VASP in our DFT code's place moved 9 solution energies by 0.01 eV on average (0.3% of their size, and 0.03 eV at most).", "host": {"name": "RhSi", "structure": "MnP type", "space_group": "Pnma (62)", "r²SCAN lattice constants, Å": [5.545, 3.092, 6.376], "r²SCAN bulk modulus, GPa": 218, "supercell": "96 sites, at least 11.26 Å from their images", "formation energy, eV per atom": {"r²SCAN": -0.85, "PBEsol": -0.88, "RPBE": -0.79, "optB86b-vdW": -0.78}, "r²SCAN mean Bader charges, e": {"Rh": -0.81, "Si": 0.81}, "r²SCAN chemical potentials, in eV from the pure elements'": {"Rh-rich": {"Rh": 0.0, "Si": -1.69}, "Si-rich": {"Rh": -1.69, "Si": 0.0}}}, "sites": {"on the Rh site": {"solution energy, eV": {"against pure Rh": {"r²SCAN": 2.85, "PBEsol": 2.84, "RPBE": 2.8, "optB86b-vdW": 2.67}, "Rh-rich": {"r²SCAN": 2.85, "PBEsol": 2.84, "RPBE": 2.8, "optB86b-vdW": 2.67}, "Si-rich": {"r²SCAN": 1.16, "PBEsol": 1.07, "RPBE": 1.22, "optB86b-vdW": 1.1}}, "agreement": "r²SCAN, PBEsol, RPBE and optB86b-vdW put its value against pure Rh from 2.67 to 2.85 eV, a spread of 6% of r²SCAN's value.", "in r²SCAN": {"guest's nearest atoms' distances, Å": {"Si": [2.55, 2.63, 2.63, 2.65, 2.65, 2.76], "Rh": [2.78, 2.8, 2.89, 2.89, 3.13, 3.13]}, "guest's Bader charge, e": 0.25, "guest's Bader volume, Å³": 15.0, "guest's moment, μB": 0.0, "relaxation volume, Å³": 8.4, "those distances in the perfect crystal, Å": {"Si": [2.41, 2.41, 2.42, 2.47, 2.51, 2.51], "Rh": [2.84, 2.84, 3.01, 3.01, 3.09, 3.09]}, "guest's distance from the site, Å": 0.13, "largest move of a host atom, Å": 0.22, "strain energy of the fixed cell, eV": 0.04, "atoms around the guest (x y z from it, Å)": "Si -1.90 0.00 -1.70; Si 1.84 1.67 -0.85; Si 1.84 -1.67 -0.85; Si -1.09 -1.68 1.73; Si -1.09 1.68 1.73; Si 1.09 0.00 2.54; Rh 2.69 0.00 0.71; Rh -2.70 0.00 0.75; Rh -0.02 -1.55 -2.43; Rh -0.02 1.55 -2.43; Rh 0.00 -3.13 0.14; Rh 0.00 3.13 0.14"}}, "on the Si site": {"solution energy, eV": {"against pure Si": {"r²SCAN": 2.69, "PBEsol": 2.79, "RPBE": 2.65, "optB86b-vdW": 2.56}, "Rh-rich": {"r²SCAN": 0.99, "PBEsol": 1.02, "RPBE": 1.07, "optB86b-vdW": 0.99}, "Si-rich": {"r²SCAN": 2.69, "PBEsol": 2.79, "RPBE": 2.65, "optB86b-vdW": 2.56}}, "agreement": "r²SCAN, PBEsol, RPBE and optB86b-vdW put its value against pure Si from 2.56 to 2.79 eV, a spread of 9% of r²SCAN's value.", "in r²SCAN": {"guest's nearest atoms' distances, Å": {"Rh": [2.58, 2.62, 2.62, 2.63, 2.63, 2.67], "Si": [2.73, 2.73, 3.09, 3.09]}, "guest's Bader charge, e": 0.37, "guest's Bader volume, Å³": 14.6, "guest's moment, μB": 0.0, "relaxation volume, Å³": 8.5, "those distances in the perfect crystal, Å": {"Rh": [2.41, 2.41, 2.42, 2.47, 2.51, 2.51], "Si": [2.66, 2.66, 3.09, 3.09]}, "guest's distance from the site, Å": 0.08, "largest move of a host atom, Å": 0.21, "strain energy of the fixed cell, eV": 0.04, "atoms around the guest (x y z from it, Å)": "Rh 1.82 0.00 -1.83; Rh -1.17 1.71 1.60; Rh -1.17 -1.71 1.60; Rh 1.73 1.74 0.95; Rh 1.73 -1.74 0.95; Rh -1.12 0.00 -2.42; Si -2.14 1.53 -0.74; Si -2.14 -1.53 -0.74; Si -0.06 3.08 -0.03; Si -0.06 -3.09 -0.03"}}, "added, as an interstitial": {"solution energy, eV": {"r²SCAN": 4.09, "PBEsol": 4.23, "RPBE": 3.94, "optB86b-vdW": 3.93}, "agreement": "r²SCAN, PBEsol, RPBE and optB86b-vdW put it from 3.93 to 4.23 eV, a spread of 7% of r²SCAN's value.", "in r²SCAN": {"form": "The guest is on a site of Rh, 0.09 Å from its centre. An atom of Rh (2.7 Å from the guest) lies off the sites, 2.2 Å from an atom of Si.", "guest's nearest atoms' distances, Å": {"Si": [2.55, 2.62, 2.62, 2.87, 2.87, 2.89], "Rh": [2.66, 2.84, 2.89, 2.89, 2.9, 3.24, 3.24]}, "guest's Bader charge, e": 0.42, "guest's Bader volume, Å³": 14.9, "guest's moment, μB": 0.0, "relaxation volume, Å³": 26.7, "atoms around the guest (x y z from it, Å)": "Si 1.90 0.00 1.70; Si -1.85 1.65 0.86; Si -1.85 -1.65 0.86; Rh 0.99 0.00 -2.47; Rh -2.76 0.00 -0.69; Si 1.04 2.06 -1.71; Si 1.04 -2.06 -1.71; Si -1.25 0.00 -2.60; Rh 0.00 1.54 2.45; Rh 0.00 -1.54 2.45; Rh 2.84 0.00 -0.60; Rh -0.05 3.24 -0.07; Rh -0.05 -3.24 -0.07", "strain energy of the fixed cell, eV": 0.37}}}, "compared": {"Rh-rich": {"lowest of these sites": {"r²SCAN": "Si site", "PBEsol": "Si site", "RPBE": "Si site", "optB86b-vdW": "Si site"}, "each route's highest saddle over the guest on its lowest site, eV": {"as an interstitial": {"r²SCAN": 4.75, "PBEsol": 4.74, "RPBE": 4.51, "optB86b-vdW": 4.48}, "by Si vacancies": {"r²SCAN": 2.04, "PBEsol": 2.24, "RPBE": 1.86, "optB86b-vdW": 2.18}}, "lowest of these routes": {"r²SCAN": "by Si vacancies", "PBEsol": "by Si vacancies", "RPBE": "by Si vacancies", "optB86b-vdW": "by Si vacancies"}}, "Si-rich": {"lowest of these sites": {"r²SCAN": "Rh site", "PBEsol": "Rh site", "RPBE": "Rh site", "optB86b-vdW": "Rh site"}, "each route's highest saddle over the guest on its lowest site, eV": {"as an interstitial": {"r²SCAN": 4.59, "PBEsol": 4.68, "RPBE": 4.36, "optB86b-vdW": 4.37}, "by Si vacancies": {"r²SCAN": 5.26, "PBEsol": 5.72, "RPBE": 4.87, "optB86b-vdW": 5.21}}, "lowest of these routes": {"r²SCAN": "as an interstitial", "PBEsol": "as an interstitial", "RPBE": "as an interstitial", "optB86b-vdW": "as an interstitial"}}}, "run_times": ["r²SCAN relaxation of the perfect supercell, in our DFT code (96 atoms): 36 s on 16 vCPUs (AMD EPYC).", "r²SCAN single points at the full cutoff, on the fine mesh with a search for lower electronic states, and on the coarse mesh, in our DFT code, 9 runs (96 to 97 atoms): 27 to 65 s each on one H100.", "single points in PBEsol, RPBE, optB86b-vdW, in our DFT code, 4 runs (96 to 97 atoms): 8 to 29 s each on one H100.", "relaxations of a reference crystal or molecule in each functional, in our DFT code, 8 runs (1 to 8 atoms): 6 to 69 s each on 8 vCPUs (AMD EPYC, Intel Xeon 6975P-C, Intel Xeon Platinum 8488C).", "a search for single sites' forms with the learned potential PET-OMat-S 1.0, which only proposes structures, 2 runs (96 atoms): 54 to 62 s each on 4 vCPUs (AMD EPYC).", "r²SCAN relaxations of one site, in our DFT code, 2 runs (96 atoms): 40 to 61 s each on 8 vCPUs (AMD EPYC 9755).", "a search for forms and paths with the learned potential PET-OMat-S 1.0, which only proposes structures, 2 runs (97 atoms): 979 to 1,299 s each on 8 vCPUs (AMD EPYC, Intel Xeon).", "a stretch of the search for the lowest path, which is many r²SCAN relaxations and elastic bands, in our DFT code (97 atoms): 449 s on one H100."]}